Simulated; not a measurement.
{"material": "amorphous Ge₁₆Si₁₁P₆Se₆₇", "family": "infrared chalcogenide glasses", "design": {"base": "Se", "second": "Ge", "second_percent": 16, "third": "P", "third_percent": 6, "fourth": "Si", "fourth_percent": 11}, "nominal_atomic_percent": {"Ge": 16.0, "P": 6.0, "Se": 67.0, "Si": 11.0}, "method": "One cell of this glass, which learned potentials quenched from the melt and DFT then relaxed. One cell's values scatter about the glass's. The melts were cooled under a load, which was chosen to bring six trial glasses near their measured densities. So fast a quench leaves more disorder than a real glass has, and the composition may really crystallise or unmix. VASP then calculated the cells in r²SCAN+rVV10 at one k-point, without spin. A cell counts as relaxed if no force is over 0.15 eV/Å. A learned potential proposes how the ions follow a strain or a field, and directions in which it slides are pinned. That can leave one cell's modulus a fifth too high. The moduli are Voigt's averages, an upper bound. Neighbours are counted within 0.4 Å of the sum of their covalent radii but not across four-membered rings, and their means are over the atoms. The mean bond length averages each kind of bond's median. The formation energy is from the elements' crystals and molecules, whose runs had their own cutoff and k-meshes, with no correction. The electrons' responses are plain r²SCAN's. The spectrum is of independent electrons on a finer mesh, with the empty bands raised by HSE06's shift. Tauc's line is fitted where α is 100,000 to 400,000 per cm. The index is at 1550 nm, from that spectrum alone. The index leaves out the defects' absorption, below the Tauc gap or under 0.25 eV in r²SCAN. A nearly gapless cell's index can be a fifth from the others'.", "check_against_measurements": {"summary": "Against measurements on chalcogenide films and glasses, this method's mean error, and its root-mean-square error in a change, were: density 3% low and 4% (32 cases, and 1 with no value); Young's modulus 14% low and 20% (32 cases); index 7% high and 11% (18 cases); dielectric constant κ 4% high and 24% (8 cases, and 2 with no value); Tauc gap 22% low and 29% (27 cases). Over amorphous materials of all sorts, they were 1% high and 2% for 50 bond lengths, and 1% high and 13% for 53 coordination numbers. Between like materials the Tauc gap did no better than predicting no change. There were too few cases to judge dielectric constant κ. No formation energy or thermal conductivity was compared.", "properties": {"density": {"bar": "met", "least_change_taken_as_resolved": "10%"}, "Young's modulus": {"bar": "missed, with an error in a change of 20%, against a bar of 13% and 44% for predicting no change", "least_change_taken_as_resolved": "22%"}, "refractive index": {"bar": "missed, with an error in a change of 11%, against a bar of 3.5% and 22% for predicting no change", "least_change_taken_as_resolved": "13%"}, "mean bond length": {"bar": "missed, with an error in a change of 2.7% among films, against a bar of 2% and 22% for predicting no change", "least_change_taken_as_resolved": "4%"}, "mean coordination number": {"bar": "missed, with an error in a change of 13% (15% among films), against a bar of 10% and 69% for predicting no change", "least_change_taken_as_resolved": "17%"}}, "failed": {"Tauc gap, between like materials": "an error in a change of 29%, against a bar of 9% and 24% for predicting no change"}}, "atoms_in_the_cell": {"Ge": 16, "P": 6, "Se": 67, "Si": 11}, "density_g_per_cm3": 3.707, "youngs_modulus_gpa": 13.463, "mean_coordination": 2.58, "mean_bond_length_angstrom": 2.336, "formation_energy_ev_per_atom": -0.216, "static_dielectric_constant": 7.289, "refractive_index": 2.347, "tauc_gap_ev": 1.402, "bulk_modulus_gpa": 10.889, "shear_modulus_gpa": 5.202, "electronic_dielectric_constant": 5.425, "hse06_gap_between_levels_at_gamma_ev": 0.98, "failures": [], "structure_from_the_learned_potential": {"cubic_cell_side_angstrom": 14.543, "positions_angstrom": {"Ge": [[6.585, 6.426, 9.575], [3.999, 13.757, 8.306], [14.111, 3.451, 12.947], [9.905, 7.39, 14.273], [9.31, 2.343, 10.163], [7.776, 14.061, 12.444], [13.988, 5.915, 9.89], [5.737, 1.333, 2.978], [11.261, 10.517, 6.332], [7.257, 13.845, 1.413], [7.507, 14.454, 8.672], [3.033, 5.764, 4.878], [8.538, 9.214, 2.295], [12.971, 11.285, 9.5], [11.65, 9.686, 12.496], [13.305, 0.576, 0.303]], "P": [[2.98, 3.701, 12.485], [11.783, 7.77, 1.139], [13.222, 7.165, 6.236], [1.043, 13.839, 5.681], [11.937, 5.883, 7.523], [0.006, 10.666, 6.12]], "Se": [[9.231, 5.142, 0.07], [12.348, 2.692, 14.366], [3.946, 11.514, 9.052], [9.097, 11.536, 6.066], [2.488, 7.942, 5.685], [8.238, 6.341, 7.876], [8.169, 12.519, 14.209], [12.254, 13.151, 13.966], [4.031, 0.237, 10.469], [6.868, 10.621, 3.234], [7.777, 3.836, 3.17], [13.597, 4.387, 8.11], [6.302, 1.228, 13.183], [8.063, 8.881, 0.03], [9.452, 4.552, 10.97], [4.169, 5.709, 12.18], [1.874, 4.051, 5.98], [2.343, 6.081, 2.64], [5.319, 5.251, 5.07], [7.075, 8.075, 6.778], [7.477, 1.62, 0.652], [8.671, 13.976, 3.349], [4.109, 2.978, 2.178], [10.408, 7.736, 11.99], [0.25, 9.192, 2.732], [12.81, 4.98, 11.722], [6.335, 8.701, 10.311], [10.913, 10.501, 8.677], [7.384, 9.705, 8.412], [3.716, 9.568, 2.481], [12.85, 12.107, 5.56], [4.547, 11.743, 12.858], [7.117, 4.984, 11.411], [2.039, 0.271, 7.519], [8.904, 7.144, 3.379], [10.377, 10.69, 2.648], [1.43, 7.237, 9.939], [1.928, 0.418, 3.908], [10.674, 1.911, 8.322], [12.475, 9.726, 0.157], [9.929, 0.709, 12.103], [2.171, 3.616, 10.298], [13.636, 9.866, 11.273], [1.071, 0.777, 14.292], [4.56, 5.814, 8.432], [0.538, 1.416, 12.111], [4.984, 13.729, 1.928], [1.858, 11.752, 5.304], [10.129, 11.431, 11.764], [5.8, 6.202, 1.387], [5.94, 14.062, 6.95], [12.741, 13.627, 10.1], [13.259, 5.873, 4.3], [12.917, 14.521, 2.563], [13.488, 2.102, 5.535], [1.876, 9.183, 13.734], [9.692, 14.368, 7.678], [1.644, 12.247, 0.866], [12.32, 7.444, 9.187], [1.357, 12.446, 11.65], [11.396, 8.328, 5.348], [0.294, 3.353, 2.552], [7.064, 2.039, 9.573], [1.382, 4.738, 13.774], [0.462, 11.178, 8.32], [13.034, 6.084, 0.769], [7.306, 12.828, 10.463]], "Si": [[8.758, 11.755, 3.813], [5.575, 4.525, 2.918], [11.39, 13.345, 11.879], [7.969, 5.71, 1.863], [2.335, 11.395, 13.406], [14.416, 1.379, 3.563], [3.091, 5.683, 10.147], [2.185, 8.206, 3.452], [1.821, 10.036, 1.316], [14.508, 4.009, 4.725], [3.541, 12.611, 11.014]]}}, "structure_relaxed_by_dft": {"cubic_cell_side_angstrom": 14.601, "positions_angstrom": {"Ge": [[6.514, 6.539, 9.597], [4.082, 13.772, 8.377], [14.093, 3.427, 12.97], [10.137, 7.418, 14.441], [9.291, 2.404, 10.265], [7.865, 14.103, 12.536], [13.7, 5.696, 9.812], [5.807, 1.404, 2.891], [11.328, 10.589, 6.32], [7.299, 13.882, 1.427], [7.534, 14.425, 8.881], [3.024, 5.824, 4.939], [8.616, 9.277, 2.226], [13.058, 11.303, 9.531], [11.79, 9.715, 12.589], [13.459, 0.536, 0.294]], "P": [[2.902, 3.768, 12.464], [12.038, 7.746, 1.227], [13.202, 7.161, 6.238], [1.137, 13.937, 5.703], [11.777, 5.852, 7.286], [0.009, 10.766, 6.176]], "Se": [[9.351, 5.175, 0.133], [12.454, 2.642, 14.505], [4.01, 11.533, 9.143], [9.167, 11.576, 6.028], [2.503, 8.021, 5.738], [8.076, 6.324, 7.812], [8.239, 12.554, 14.296], [12.33, 13.213, 14.02], [4.024, 0.207, 10.532], [6.924, 10.696, 3.131], [7.816, 3.925, 3.233], [13.306, 4.263, 7.946], [6.409, 1.245, 13.255], [8.202, 8.882, 14.572], [9.304, 4.655, 10.974], [4.039, 5.81, 12.198], [1.812, 4.151, 6.051], [2.365, 6.146, 2.689], [5.313, 5.301, 5.138], [7.038, 8.194, 6.821], [7.577, 1.603, 0.681], [8.668, 14.032, 3.4], [4.163, 3.058, 2.184], [10.628, 7.719, 12.131], [0.253, 9.255, 2.809], [12.58, 4.501, 11.538], [6.616, 8.801, 10.405], [10.989, 10.577, 8.67], [7.597, 9.77, 8.449], [3.723, 9.653, 2.53], [12.917, 12.202, 5.6], [4.55, 11.772, 12.943], [6.942, 5.032, 11.422], [2.119, 0.229, 7.559], [8.953, 7.24, 3.388], [10.447, 10.784, 2.594], [1.089, 7.052, 9.904], [2.056, 0.441, 3.946], [10.626, 1.838, 8.408], [12.558, 9.768, 0.204], [9.998, 0.718, 12.158], [2.367, 3.552, 10.203], [13.719, 9.834, 11.248], [1.157, 0.788, 14.316], [4.327, 6.48, 8.536], [0.593, 1.456, 12.143], [5.002, 13.845, 1.895], [1.852, 11.822, 5.307], [10.252, 11.464, 11.83], [5.873, 6.267, 1.405], [6.054, 14.043, 7.063], [12.903, 13.642, 10.182], [13.301, 5.909, 4.275], [13.155, 14.503, 2.556], [13.607, 2.092, 5.485], [1.86, 9.234, 13.858], [9.866, 14.22, 8.352], [1.641, 12.317, 0.891], [11.926, 7.152, 9.175], [1.36, 12.47, 11.721], [11.484, 8.422, 5.304], [0.366, 3.382, 2.532], [7.05, 1.975, 9.704], [1.218, 4.973, 13.479], [0.504, 11.318, 8.347], [13.248, 6.106, 0.579], [7.239, 12.807, 10.643]], "Si": [[8.815, 11.795, 3.782], [5.613, 4.622, 2.971], [11.487, 13.393, 11.921], [8.051, 5.768, 1.889], [2.335, 11.436, 13.496], [14.588, 1.39, 3.54], [2.948, 5.743, 10.158], [2.202, 8.276, 3.504], [1.812, 10.109, 1.377], [14.569, 4.05, 4.702], [3.543, 12.635, 11.098]]}}, "run_times": ["melt and quench on a learned NEP in LAMMPS, and an anneal on PET-MAD-S 1.6, 6 runs (100 atoms): 958 to 1,242 s each on 4 vCPUs (AMD EPYC).", "r²SCAN+rVV10 relaxation in VASP, 6 runs (100 atoms): 321 to 1,510 s each on 16 vCPUs (AMD EPYC, Intel Xeon).", "r²SCAN response to a field in VASP, 4 runs (100 atoms): 1,529 to 4,507 s each on 16 vCPUs (AMD EPYC).", "r²SCAN+rVV10 force constants in VASP, 4 runs (100 atoms): 351 to 1,424 s each on 16 vCPUs (AMD EPYC, Intel Xeon).", "r²SCAN+rVV10 elastic constants in VASP, 6 runs (100 atoms): 840 to 1,591 s each on 16 vCPUs (AMD EPYC, Intel Xeon).", "HSE06 levels in VASP, 4 runs (100 atoms): 150 to 216 s each on 16 vCPUs (AMD EPYC).", "r²SCAN optical spectrum in VASP, 4 runs (100 atoms): 397 to 624 s each on 16 vCPUs (AMD EPYC)."]}